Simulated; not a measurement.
{"formula": "TiTa4W", "space_group": "C2/m", "property": "plasma frequency and Fermi velocity", "method": {"name": "r²SCAN", "program": "The DFT code and BoltzTraP2 26.3.1", "known_error": "In our tests on 28 metals, its plasma frequencies missed the measured ones by 13% in the median and were mostly too high, most of all in the magnets Fe and FeSn, at 1.7 and 2.6 times the measured."}, "notes": ["BoltzTraP2 interpolated the bands from 12178 irreducible k-points. The sums over the Fermi surface are at 300 K, without spin–orbit coupling. The plasma frequency is Drude's, unscreened. All electrons are taken to have one mean free path λ, which isn't calculated. Correlations that make electrons heavier are left out."], "values": {"plasma_frequency_eV": 5.22, "rms_fermi_velocity_1e5_m_per_s": 4.0, "resistivity_times_mean_free_path_1e-16_ohm_m2": 7.82, "lowest_plasma_frequency_eV": 4.96, "highest_plasma_frequency_eV": 5.6, "resistivity_times_mean_free_path_along_best_axis_1e-16_ohm_m2": 7.03, "resistivity_times_mean_free_path_along_worst_axis_1e-16_ohm_m2": 8.38}, "structure": {"cell": {"a": 9.79, "b": 4.619, "c": 5.661, "beta": 125.08}, "sites": [["Ti", "2a", 0, 0, 0], ["Ta", "4i", 0.3231, 0, 0.6656], ["Ta", "4i", 0.3403, 0, 0.1798], ["W", "2c", 0, 0, 0.5]], "relaxed_in": "r²SCAN", "starting_structure": "a calculated one from the Alexandria database"}, "ground_state": {"method": "r²SCAN", "program": "dft", "energy_above_hull_meV_per_atom": 42, "magnetic_order": "none"}, "notes_on_the_results": {"notes": ["The plasma frequency is 5.60 eV at 12° from [10−1], 5.07 at 23° from [101] and 4.96 along b, with a root mean square of 5.22. On their own k-mesh, these sums have 1.14 states per eV and atom at the Fermi level.", "The resistivity times λ is 7.03 × 10⁻¹⁶ Ω m² at 16° from c, 8.18 at 16° from the normal to the bc plane and 8.38 along b, with a harmonic mean of 7.82."]}, "run_times": {"this_property": ["r²SCAN single point with band energies (6 atoms, 480 k-points, bands at 182 k-points): 25 s on 4 vCPUs (AMD EPYC).", "r²SCAN single point with band energies, 14 runs (6 atoms, 480 k-points): from 10 s (bands at 320 k-points) to 31 s (bands at 2,008 k-points) on 16 vCPUs, summing to 3.9 min.", "BoltzTraP2, band interpolation and Boltzmann transport, 3 runs (6 atoms, 7 bands): from 6 s (182 irreducible k-points) to 12 s (1,356 irreducible k-points) on 4 vCPUs (Intel Xeon), summing to 26 s.", "BoltzTraP2, band interpolation and Boltzmann transport, 2 runs (6 atoms, 7 bands): 42 s (4,015 irreducible k-points) and 6.8 min (12,178 irreducible k-points) on 32 vCPUs.", "Together these used 5.1 vCPU-hours."]}}